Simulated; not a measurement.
{"series": "on bare Ta(110): WF₆ loses one F after another, the first as it arrives from the gas", "what_changes": "the number of ligands already lost", "about": "These values are gathered from the members' own records, and the series may have further members that aren't given here. A pair of members is compared in the methods that have both. The methods disagree on it if two put it in opposite orders, each by more than any stated margin, and it's otherwise too close to tell if one is within that margin. Signs are counted likewise. A percentage is null where the mean size is within the margin. Agreement between methods doesn't show that they're right.", "quantities": [{"quantity": "the barrier from the lowest earlier minimum on the surface to the saddle, in eV", "methods_and_checks": [{"for": ["0"], "about": "Plane-wave PAW DFT on slabs in the DFT code, with no zero-point terms. A learned potential proposed the structures, r²SCAN+rVV10 converged them, and any other method is a single point on those. This sort of step missed our check against measurements. Against 10 barriers from the gas to the dissociation of H₂, CH₄ and NH₃ on elemental metals, derived from experiments, r²SCAN+rVV10 was off by 0.34 eV on average (55% of their mean size), and too low in 9. Of 24 differences over 0.3 eV between those cases, r²SCAN+rVV10 had the right sign in 24, and was off by 0.26 eV (35%) on average. Most of the references are for a rigid face, where ours relaxes. That of H₂ on Ru is on the way in from the gas, where ours is a later saddle. No precursor was checked. RPBE has no dispersion term, so can put a state that dispersion binds, as it does a large adsorbed molecule, far too high. The methods' agreement is therefore also counted without it."}, {"for": ["1"], "about": "Plane-wave PAW DFT on slabs in the DFT code, with no zero-point terms. A learned potential proposed the structures, r²SCAN+rVV10 converged them, and any other method is a single point on those. This sort of step hasn't been checked against measurements. Where 17 of our saddles' energies from the gas were set against experiments, mostly for small molecules on silicon and metals, r²SCAN+rVV10 was off by 0.38 eV on average (70% of their mean size), and too low in 16. On the same structures the error was 0.30 eV (55%) in rev-vdW-DF2, 0.28 eV (51%) in RPBE. RPBE has no dispersion term, so can put a state that dispersion binds, as it does a large adsorbed molecule, far too high. The methods' agreement is therefore also counted without it."}], "members": [{"member": "0", "note": "Its own record lists a doubt.", "r²SCAN+rVV10": 0.06, "rev-vdW-DF2": 0.05, "RPBE": 0.06}, {"member": "1", "note": "Its own record lists a doubt. It counts from a metastable form of the surface, which other members may not. The program warned of one of its states in rev-vdW-DF2 and RPBE.", "r²SCAN+rVV10": 0.02, "rev-vdW-DF2": 0.21, "RPBE": 0.52}], "agreement": {"margin": 0.03, "all methods but RPBE": {"on_each_member's_sign": {"agree": 1, "disagree": 0, "too_close_to_tell": 1}, "on_each_pair's_order": {"agree": 0, "disagree": 1}}, "all methods": {"on_each_member's_sign": {"agree": 1, "disagree": 0, "too_close_to_tell": 1}, "on_each_pair's_order": {"agree": 0, "disagree": 1}}, "rev-vdW-DF2 against r²SCAN+rVV10": {"on_each_member's_sign": {"agree": 1, "disagree": 0, "too_close_to_tell": 1}, "on_each_pair's_order": {"agree": 0, "disagree": 1}, "mean_difference": 0.09, "mean_absolute_difference_as_percent_of_the_mean_size": 250.0, "mean_absolute_difference_in_changes_between_members_as_percent_of_their_mean_size": 500.0}, "RPBE against r²SCAN+rVV10": {"on_each_member's_sign": {"agree": 1, "disagree": 0, "too_close_to_tell": 1}, "on_each_pair's_order": {"agree": 0, "disagree": 1}, "mean_difference": 0.25, "mean_absolute_difference_as_percent_of_the_mean_size": 625.0, "mean_absolute_difference_in_changes_between_members_as_percent_of_their_mean_size": 1250.0}}}, {"quantity": "the largest rise on the whole way from the reactants to the products, any desorption included, in eV", "methods_and_checks": [{"for": ["0"], "about": "Plane-wave PAW DFT on slabs in the DFT code, with no zero-point terms. A learned potential proposed the structures, r²SCAN+rVV10 converged them, and any other method is a single point on those. This sort of step missed our check against measurements. Against 10 barriers from the gas to the dissociation of H₂, CH₄ and NH₃ on elemental metals, derived from experiments, r²SCAN+rVV10 was off by 0.34 eV on average (55% of their mean size), and too low in 9. Of 24 differences over 0.3 eV between those cases, r²SCAN+rVV10 had the right sign in 24, and was off by 0.26 eV (35%) on average. Most of the references are for a rigid face, where ours relaxes. That of H₂ on Ru is on the way in from the gas, where ours is a later saddle. No precursor was checked. RPBE has no dispersion term, so can put a state that dispersion binds, as it does a large adsorbed molecule, far too high. The methods' agreement is therefore also counted without it."}, {"for": ["1"], "about": "Plane-wave PAW DFT on slabs in the DFT code, with no zero-point terms. A learned potential proposed the structures, r²SCAN+rVV10 converged them, and any other method is a single point on those. This sort of step hasn't been checked against measurements. Where 17 of our saddles' energies from the gas were set against experiments, mostly for small molecules on silicon and metals, r²SCAN+rVV10 was off by 0.38 eV on average (70% of their mean size), and too low in 16. On the same structures the error was 0.30 eV (55%) in rev-vdW-DF2, 0.28 eV (51%) in RPBE. RPBE has no dispersion term, so can put a state that dispersion binds, as it does a large adsorbed molecule, far too high. The methods' agreement is therefore also counted without it."}], "members": [{"member": "0", "note": "Its own record lists a doubt.", "r²SCAN+rVV10": 0.06, "rev-vdW-DF2": 0.05, "RPBE": 0.06}, {"member": "1", "note": "Its own record lists a doubt. It counts from a metastable form of the surface, which other members may not. The program warned of one of its states in rev-vdW-DF2 and RPBE.", "r²SCAN+rVV10": 0.02, "rev-vdW-DF2": 0.21, "RPBE": 0.52}], "agreement": {"margin": 0.03, "all methods but RPBE": {"on_each_member's_sign": {"agree": 1, "disagree": 0, "too_close_to_tell": 1}, "on_each_pair's_order": {"agree": 0, "disagree": 1}}, "all methods": {"on_each_member's_sign": {"agree": 1, "disagree": 0, "too_close_to_tell": 1}, "on_each_pair's_order": {"agree": 0, "disagree": 1}}, "rev-vdW-DF2 against r²SCAN+rVV10": {"on_each_member's_sign": {"agree": 1, "disagree": 0, "too_close_to_tell": 1}, "on_each_pair's_order": {"agree": 0, "disagree": 1}, "mean_difference": 0.09, "mean_absolute_difference_as_percent_of_the_mean_size": 250.0, "mean_absolute_difference_in_changes_between_members_as_percent_of_their_mean_size": 500.0}, "RPBE against r²SCAN+rVV10": {"on_each_member's_sign": {"agree": 1, "disagree": 0, "too_close_to_tell": 1}, "on_each_pair's_order": {"agree": 0, "disagree": 1}, "mean_difference": 0.25, "mean_absolute_difference_as_percent_of_the_mean_size": 625.0, "mean_absolute_difference_in_changes_between_members_as_percent_of_their_mean_size": 1250.0}}}, {"quantity": "the reaction energy, in eV", "methods_and_checks": [{"for": ["0"], "about": "Plane-wave PAW DFT on slabs in the DFT code, with no zero-point terms. A learned potential proposed the structures, r²SCAN+rVV10 converged them, and any other method is a single point on those. This sort of step missed our check against measurements. Against 10 barriers from the gas to the dissociation of H₂, CH₄ and NH₃ on elemental metals, derived from experiments, r²SCAN+rVV10 was off by 0.34 eV on average (55% of their mean size), and too low in 9. Of 24 differences over 0.3 eV between those cases, r²SCAN+rVV10 had the right sign in 24, and was off by 0.26 eV (35%) on average. Most of the references are for a rigid face, where ours relaxes. That of H₂ on Ru is on the way in from the gas, where ours is a later saddle. No precursor was checked. RPBE has no dispersion term, so can put a state that dispersion binds, as it does a large adsorbed molecule, far too high. The methods' agreement is therefore also counted without it."}, {"for": ["1"], "about": "Plane-wave PAW DFT on slabs in the DFT code, with no zero-point terms. A learned potential proposed the structures, r²SCAN+rVV10 converged them, and any other method is a single point on those. This sort of step hasn't been checked against measurements. Where 17 of our saddles' energies from the gas were set against experiments, mostly for small molecules on silicon and metals, r²SCAN+rVV10 was off by 0.38 eV on average (70% of their mean size), and too low in 16. On the same structures the error was 0.30 eV (55%) in rev-vdW-DF2, 0.28 eV (51%) in RPBE. RPBE has no dispersion term, so can put a state that dispersion binds, as it does a large adsorbed molecule, far too high. The methods' agreement is therefore also counted without it."}], "members": [{"member": "0", "note": "Its own record lists a doubt.", "r²SCAN+rVV10": -5.06, "rev-vdW-DF2": -4.17, "RPBE": -2.82}, {"member": "1", "note": "Its own record lists a doubt. It counts from a metastable form of the surface, which other members may not. The program warned of one of its states in rev-vdW-DF2 and RPBE.", "r²SCAN+rVV10": -1.32, "rev-vdW-DF2": -1.11, "RPBE": -0.87}], "agreement": {"margin": 0.03, "all methods but RPBE": {"on_each_member's_sign": {"agree": 2, "disagree": 0}, "on_each_pair's_order": {"agree": 1, "disagree": 0}}, "all methods": {"on_each_member's_sign": {"agree": 2, "disagree": 0}, "on_each_pair's_order": {"agree": 1, "disagree": 0}}, "rev-vdW-DF2 against r²SCAN+rVV10": {"on_each_member's_sign": {"agree": 2, "disagree": 0}, "on_each_pair's_order": {"agree": 1, "disagree": 0}, "mean_difference": 0.55, "mean_absolute_difference_as_percent_of_the_mean_size": 17.2, "mean_absolute_difference_in_changes_between_members_as_percent_of_their_mean_size": 18.2}, "RPBE against r²SCAN+rVV10": {"on_each_member's_sign": {"agree": 2, "disagree": 0}, "on_each_pair's_order": {"agree": 1, "disagree": 0}, "mean_difference": 1.34, "mean_absolute_difference_as_percent_of_the_mean_size": 42.2, "mean_absolute_difference_in_changes_between_members_as_percent_of_their_mean_size": 47.9}}}]}